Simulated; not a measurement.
{"formula": "Ba2ZrSeS3", "space_group": "Immm", "property": "band gap", "method": {"name": "HSE06, without phonons or spin–orbit coupling, but for the values that name the coupling", "program": "dft", "known_error": "In our tests on 150 semiconductors to which it gave 1 to 4 eV, HSE06 missed the measured gap by 0.3 eV on average, and was up to about 1 eV too narrow in ionic ones."}, "notes": ["Coordinates of k are in the reciprocal axes of the conventional cell."], "values": {"band_gap_eV": 1.25, "gap_type": "indirect", "valence_top_at": "zone-boundary point k = (0.5, 0.5, 0)", "conduction_bottom_at": "Γ", "least_direct_gap_eV": 1.37, "least_direct_gap_at": "Γ", "band_gap_with_spin_orbit_eV": 1.24}, "structure": {"cell": {"a": 4.966, "b": 5.158, "c": 15.77}, "sites": [["Ba", "4i", 0, 0, 0.3566], ["Zr", "2a", 0, 0, 0], ["Se", "2d", 0.5, 0, 0.5], ["S", "2b", 0, 0.5, 0.5], ["S", "4i", 0, 0, 0.1635]], "relaxed_in": "r²SCAN+rVV10", "starting_structure": "a calculated one from the Alexandria database"}, "ground_state": {"method": "r²SCAN+rVV10", "program": "dft", "energy_above_hull_meV_per_atom": 77, "band_gap_eV": 0.82, "magnetic_order": "none"}, "notes_on_the_results": {"notes": ["The gap with spin–orbit coupling is HSE06's, less the 0.01 eV that the coupling takes from the gap in r²SCAN on this structure."]}, "run_times": {"this_property": ["HSE06 single point with band energies (7 atoms, 72 k-points, bands at 2 k-points): 23 s on 16 vCPUs (AMD EPYC).", "r²SCAN single point, 2 runs (7 atoms): 7 s (64 k-points) and 13 s (192 k-points) on 4 vCPUs (AMD EPYC).", "r²SCAN single point with band energies, 2 runs (7 atoms, 144 k-points): 10 s (bands at 9 k-points) and 22 s (bands at 110 k-points) on 4 vCPUs (AMD EPYC).", "r²SCAN+SOC single point with band energies (7 atoms, 72 k-points, with a search for the band edges over many further k-points): 10 s on 16 vCPUs (AMD EPYC).", "Together these used 12 vCPU-minutes.", "Of these, the runs added for a study of the band edges with spin–orbit coupling (methods run: r²SCAN, r²SCAN+SOC) used 6.1 vCPU-minutes.", "A calculation may also rest on runs that weren't added for it."]}}